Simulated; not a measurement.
{"formula": "Bi12TiO20", "space_group": "I23", "property": "an insulator's gap by self-consistent GW, with excitons in the screening", "method": {"name": "QSGW with the vertex, starting from the crystal as relaxed in r²SCAN", "program": "VASP 6.6.1; our DFT code", "as_run": ["QSGW with the vertex, by VASP on top of our DFT code's G₀W₀, on the structure that r²SCAN relaxed in our DFT code, without spin–orbit coupling or phonons. Starting from HSE06, the levels and orbitals are iterated in both G and the screening, first plainly and then with the attraction between electrons and holes in the screening."], "by_quantity": ["band gap, least direct gap: QSGW with the vertex"], "in_general": "Quasiparticle self-consistent GW, with a vertex that adds the attraction between electrons and holes to its screening, and so removes most of plain QSGW's excess. A like method missed measured gaps by 0.3 eV on average over 101 crystals (Großmann and colleagues, 2025). Spin–orbit coupling and phonons, which both narrow gaps, are left out. Our DFT code calculates the first step and VASP the further cycles. Our own scripts extrapolate the first step in plane waves and k-points, add the cycles' change, corrected for their coarse mesh, and interpolate onto denser bands.", "caveats": ["The vertex's step is from 2 k-points, with 92 filled bands and 54 empty ones. The numerical error is about ±0.32 eV, its largest part from the vertex's bands and cycles."]}, "notes": ["QSGW with the vertex, by VASP on top of our DFT code's G₀W₀, on the structure that r²SCAN relaxed in our DFT code, without spin–orbit coupling or phonons. Starting from HSE06, the levels and orbitals are iterated in both G and the screening, first plainly and then with the attraction between electrons and holes in the screening.", "The attraction between electrons and holes makes the electrons screen more strongly, and that is what narrows the gap."], "values": {"band_gap_by_QSGW_with_the_vertex_in_eV": 4.43, "least_direct_gap_by_QSGW_with_the_vertex_in_eV": 4.8}, "structure": {"cell": {"a": 10.217}, "sites": [["Bi", "24f", 0.0159, 0.1769, 0.3189], ["Ti", "2a", 0, 0, 0], ["O", "8c", 0.1932, 0.1932, 0.1932], ["O", "8c", 0.3967, 0.3967, 0.3967], ["O", "24f", 0.0125, 0.3667, 0.7478]], "relaxed_in": "r²SCAN", "starting_structure": "a calculated one from the Materials Project"}, "notes_on_the_results": {"notes": ["Band gap by QSGW with the vertex: 4.43 eV, indirect, from Γ to H. The least direct gap is 4.80 eV, at a point near k = (0.59, 0.03, 0). Here k is in the reciprocal axes of the conventional cell.", "Between the two edge states HSE06 gives a gap of 3.53 eV, one step of GW from it gives 4.03, QSGW gives 4.69 and QSGW with the vertex gives 4.43.", "Spin–orbit coupling narrows r²SCAN's gap by 0.29 eV, which isn't included."], "on_the_method": {"uncertainty_of_the_calculation": {"band gap": "0.32 eV"}}}, "run_times": {"this_calculation": ["Our DFT code, G₀W₀@HSE06 quasiparticle energies with their ground state (33 atoms, 2×2×2 k-mesh, 1,367 bands, 100 eV screening cutoff): 22 min on 16 vCPUs (AMD EPYC).", "Our DFT code, G₀W₀@HSE06 quasiparticle energies with their ground state (33 atoms, 16 k-points, 1,367 bands, 100 eV screening cutoff): 10 min on 60 vCPUs (AMD EPYC).", "Our DFT code, G₀W₀@r²SCAN quasiparticle energies with their ground state (33 atoms, 1 k-point, 1,367 bands, 100 eV screening cutoff): 2.6 min on 4 vCPUs (AMD EPYC).", "Our DFT code, G₀W₀@r²SCAN quasiparticle energies with their ground state, 2 runs (33 atoms, 1 k-point): 2.2 min (1,507 bands, 105 eV screening cutoff) and 4.8 min (2,770 bands, 165 eV screening cutoff) on 16 vCPUs.", "Our DFT code, G₀W₀@r²SCAN quasiparticle energies with their ground state (33 atoms, 1 k-point, 5,280 bands, 260 eV screening cutoff): 11 min on 60 vCPUs (Intel Xeon).", "Our DFT code, r²SCAN single point with band energies, 2 runs (33 atoms, 3×3×3 k-mesh): 26 s (bands at 1 k-point) and 32 s (bands at 3 k-points) on 4 vCPUs (AMD EPYC).", "Our DFT code, r²SCAN+SOC single point with band energies (33 atoms, 3×3×3 k-mesh, with a search for the band edges over many further k-points): 10 min on 16 vCPUs (AMD EPYC)."]}}